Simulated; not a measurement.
{"formula": "Rb2AgCuF8", "space_group": "Immm", "property": "spin–orbit splittings at the band edges", "method": {"name": "r²SCAN with spin–orbit coupling", "program": "dft", "known_error": "In our tests on 11 semiconductors with no atom heavier than tellurium, r²SCAN's split-off energies were typically 5% under the measured ones (in Carrier and Wei, arXiv:cond-mat/0403409), while its gaps are usually too narrow, and its spin splittings have had only one test against measurement (Sakano et al., arXiv:1205.3005)."}, "notes": ["The bands, and so the gap, were made self-consistent with spin–orbit coupling, with no atom moved.", "The crystal has an inversion, which with time reversal keeps every level twofold, so no band's spins are split.", "Coordinates of k are in the reciprocal axes of the conventional cell.", "The remaining notes are on the crystal's structure and ground state.", "In our tests on oxides and fluorides of Cu or Ag that is beyond divalent, the gap in r²SCAN was typically 45 to 65% narrower than HSE06's, which may itself be too wide."], "caution": "Some of these results are doubtful; see the notes after them.", "values": {"r²SCAN_gap_without_the_coupling_eV": 1.95, "r²SCAN_gap_with_the_coupling_eV": 1.93, "valence_top_at": "zone-boundary point k = (0.5, 0.5, 0.5)", "conduction_bottom_at": "zone-boundary point k = (0, 0.5, 0.5)", "valence_spin_splitting_meV": 0, "valence_spin_splitting_coefficient_α_eV_Å": 0, "conduction_spin_splitting_meV": 0, "conduction_spin_splitting_coefficient_α_eV_Å": 0}, "structure": {"cell": {"a": 5.077, "b": 6.224, "c": 11.987}, "sites": [["Rb", "4i", 0, 0, 0.2823], ["Ag", "2b", 0, 0.5, 0.5], ["Cu", "2d", 0.5, 0, 0.5], ["F", "4h", 0, 0.1934, 0.5], ["F", "4j", 0.5, 0, 0.1607], ["F", "8l", 0, 0.3025, 0.1049]], "relaxed_in": "r²SCAN", "starting_structure": "a calculated one, made by putting other elements into a structure from the Materials Project or the Crystallography Open Database and relaxing it with the learned potential PET-OMat"}, "ground_state": {"method": "r²SCAN", "program": "dft", "energy_above_hull_meV_per_atom": 33, "magnetic_order": "none"}, "notes_on_the_results": {"notes": ["Without the coupling, the valence edge at the zone-boundary point k = (0.5, 0.5, 0.5) has three levels within 202 meV. With it, the second pair of levels there lies 171 meV lower than the first, and the third 243 meV lower. The closest fit to one threefold level has a split-off energy of 114 meV, with the reverse of the coupling's sign in p orbitals. That doesn't count as a value, since unrelated levels can fit an energy so far under their spread by chance.", "Without the coupling, the conduction edge isn't a threefold level that lies clear of the other bands, so it gets no split-off energy."]}, "run_times": {"this_property": ["r²SCAN+SOC single point with band energies (12 atoms, 48 k-points, with a search for the band edges over many further k-points): 12 s on 16 vCPUs (Intel Xeon)."]}}